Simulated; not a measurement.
{"formula": "SrGa2As2", "space_group": "R-3m", "property": "optical response and colour of a metal", "method": {"name": "r²SCAN+rVV10", "program": "dft", "known_error": "In our tests on 21 metals, its reflectance near 633 nm missed the measured one by 4 percentage points in the median, but by 19 to 28 in copper, TiN and AuAl₂, and in an earlier test by 38 in VN."}, "notes": ["The spectrum is that of independent particles, without local fields or spin–orbit coupling. The free electrons' damping isn't calculated, but taken as 0.1 eV. The transitions between bands are smeared by 0.1 eV, and their lifetimes, which would smooth peaks and dips, are left out.", "A reflectance is a flat surface's at normal incidence, and the colour is that of its mirror reflection in daylight. They and ε are means over polarisations. The film is free-standing and has that mean ε, and the sunlight is AM1.5G. The sphere is far smaller than the wavelength, and a value for a range is a mean over photon energy."], "caution": "Some of these results are doubtful; see the notes after them.", "values": {"unscreened_plasma_energy_of_free_electrons_eV": null, "polarisation_of_plasmon_and_onset": "none, as they are those of the mean ε", "lowest_plasmon_eV": null, "interband_onset_eV": null, "reflectance_percent": {"450 nm": 42, "550 nm": 41, "633 nm": 38, "650 nm": 38}, "permittivity_at_633_nm": {"ε1": 17, "ε2": 3.7}, "interband_ε2": {"0.5 eV": 1.3, "0.75 eV": 1.2, "1 eV": 1.3, "1.25 eV": 1.5, "1.5 eV": 1.8, "2 eV": 4.0, "3 eV": 14, "5 eV": 16}, "colour_CIELAB": {"L*": 70, "a*": -2, "b*": -2, "C*": 3}, "sunlight_absorbed_by_an_opaque_piece_percent": 63, "daylight_through_a_10_nm_film_percent": 36, "width_of_hyperbolic_range_eV": 0.0, "absorption_of_a_small_sphere_in_water_um2_per_um3": {"400 to 700 nm": 4.9, "700 to 1350 nm": 0.78}, "mean_interband_ε2_from_800_to_2500_nm": 1.4}, "structure": {"cell": {"a": 4.044, "c": 25.533}, "sites": [["Sr", "3a", 0, 0, 0], ["Ga", "6c", 0, 0, 0.4525], ["As", "6c", 0, 0, 0.2525]], "relaxed_in": "r²SCAN+rVV10", "starting_structure": "a calculated one from the Alexandria database"}, "ground_state": {"method": "r²SCAN+rVV10", "program": "dft", "energy_above_hull_meV_per_atom": 12, "magnetic_order": "none"}, "notes_on_the_results": {"notes": ["In this method it is a semimetal, whose few free carriers depend on how the Fermi level is smeared. Their plasma energy comes out about 0.2 eV (0.1 across c and 0.3 along c), which is too rough to count as a value, and the plasmon gets none either.", "Up to 8 eV, the mean ε₂ of the transitions between bands has local peaks of 20 at 3.4 eV, 19 at 4.1 eV and 16 at 4.9 eV. It is already over 1 at 0.3 eV, the lowest energy that is looked at, so no onset is given.", "The absorption of a small sphere of it in water has no strong, clear peak between 0.5 and 5 eV, but rises to 33 μm² per μm³ by 5 eV. The sphere's plasmon needs ε₁ near −3.5 and a small ε₂.", "From 4.16 eV to 5.02 eV, ε₁ is negative for one polarisation and positive for another, and that is the widest of several such stretches. But to count as hyperbolic it has to be larger in size than ε₂ in both, and no such range is 0.05 eV wide. Within that stretch it comes nearest at 4.40 eV, where ε is −4.6 + 17i across c and 5.7 + 10i along c.", "The remaining notes are on the crystal's structure and ground state.", "The crystal lies 12 meV per atom above another structure of this formula, one from the Materials Project in space group P2/m.", "The ground state's bands, in r²SCAN+rVV10, touch or overlap only slightly, and that functional can close a real gap."]}, "run_times": {"this_property": ["r²SCAN+rVV10 single point with independent-particle optics (5 atoms, 578 k-points, 289-point k-mesh for the optics, 73 bands, k·p interpolation between the k-points): 36 s on 4 vCPUs (AMD EPYC)."]}}